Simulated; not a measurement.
{"step": "SiH2Cl* → SiH2* + Cl*", "face": "W(110)", "about": "Part of a network of reactions for the thermal atomic layer deposition of W on itself. The slab was cut from the crystal at rev-vdW-DF2's lattice (a = 3.172 Å), and is 6.7 Å thick, with its lowest 50% of atoms held. In rev-vdW-DF2's tests of this slab with Cl, CO and an adatom, a finer k-mesh than the energies' moved an energy of adsorption by up to 0.04 eV (2.1%), a wider cell (where the site was the same) by 0.010 eV (0.5%), and more held layers by 0.02 eV (0.8%), where the percentages are of those energies' mean size.", "method": "Plane-wave PAW DFT in our DFT code. rev-vdW-DF2 made the structures and vibrations, from starts that learned potentials proposed, and r²SCAN+rVV10, optB88-vdW and RPBE are single points on those structures. optB88-vdW is close kin to rev-vdW-DF2, so their agreement shows little, and RPBE has no dispersion, so it binds large fragments too weakly. A star marks what is adsorbed. Each fragment is alone in its cell on a clean face, where a film that grows is crowded and rough. Energies are electronic, with no zero-point energy unless they say so. The slab is W64, with its lowest 32 atoms held, in a cell of 1.14 nm² by 25 Å, with a dipole correction. Its k-mesh is 3×3 for structures and 3×3 for energies, which are extrapolated from a Gaussian smearing of 0.2 eV. Each energy had a search for lower electronic states. rev-vdW-DF2's also tested for a magnet, and the other methods have spin only where it found one. Wavenumbers are with the slab held still, so by the reduced mass the stretch of a bond to one of its atoms is too low, by up to about half where that atom is much the lighter. Reactants and products are each at their lowest found, and apart, from runs that aren't among those timed here. Atoms count as bonded within 1.22 times the sum of their covalent radii plus 0.1 Å, and hollows of different stacking aren't told apart.", "search": "The learned potential PET-MAD began 18 scans and 40 guesses with the bonds half made, and refined the lowest, which it also tried at 24 other places. Another learned potential climbed from 32 copies of the lowest tops. DFT tried 2 of the lowest paths, and a lower one may exist. Moves between sites and conformers are taken to be faster than the step. One calculator jumped between all these structures, which is the likely cause of any warning on its trajectory's energy.", "known_errors": ["Against 15 barriers of small molecules on Ru, Rh, Ir and NiAl, derived from measurements (three are those of functionals that match molecular beams, one of them RPBE), the mean absolute error was 0.41 eV (46% of the mean size) in rev-vdW-DF2, 0.50 (55%) in r²SCAN+rVV10, 0.35 (39%) in optB88-vdW and 0.16 (18%) in RPBE. On average rev-vdW-DF2 put the 7 from the gas 0.56 eV (77%) too low, the 5 splittings on the surface 0.29 eV (31%) too low and the 3 recombinations 0.28 eV (22%) too high. In rev-vdW-DF2, 29 differences between them of over 0.2 eV (0.87 on average) were 58% off, and 86% had the right sign. So rev-vdW-DF2 missed our pass mark (0.2 eV and 25%, with differences under 50% off and 85% right in sign). RPBE met it. Trends between faces are barely tested. No measured case had a halogen, a precursor or a large ligand, or was on Mo or a silicide.", "A random 162 steps were searched again on PET-MAD alone, about three times as hard and from another seed. In rev-vdW-DF2 its top was over 0.1 eV lower (about 14% of a typical barrier) in 24, and that much higher in 11. Only 10 of the lower ones were converged saddles that lead to the products, and those were at most 0.5 eV lower.", "As a test of the program alone, VASP made r²SCAN+rVV10 single points on the same structures for 1099 steps of smaller fragments without spin. Its barriers differed from our DFT code's by a mean 0.004 eV (0.6% of their mean size), and by at most 0.03."], "outcome": "The top is a saddle that was converged on DFT's forces, with a negative curvature along its mode. DFT relaxations from its two sides gave the structures before and after it. Those could stop at 0.05 eV/Å, so either may be a shelf and no true minimum.", "top_above_the_reactants_eV": {"rev-vdW-DF2": 0.31, "r²SCAN+rVV10": 0.39, "optB88-vdW": 0.27, "RPBE": 0.5, "range": "0.23 eV, 63% of their mean size (0.12 eV without RPBE)"}, "reaction_energy_eV": {"rev-vdW-DF2": -0.8, "r²SCAN+rVV10": -0.89, "optB88-vdW": -0.78, "RPBE": -0.55, "range": "0.34 eV, 45% of their mean size (0.11 eV without RPBE)", "signs": "agree"}, "rates": {"about": "By transition-state theory, at kT/h over the highest in free energy of the top and the two sides, with no tunnelling, diffusion or count of equivalent paths. Where two fragments meet, a constant is per site, and is to be multiplied by both coverages. The adsorbate's atoms vibrate harmonically on a rigid slab, with imaginary modes and those under 50 cm⁻¹ raised to that, which understates the entropy of what is loosely bound.", "°C": [200, 300, 400], "forward": {"rev-vdW-DF2_zero_point_change_to_the_top_eV": -0.01, "rev-vdW-DF2_prefactor_over_the_top_at_300_°C_per_s": "6.1e+12", "log10_rate_constant_per_s": {"rev-vdW-DF2": [9.6, 10.2, 10.6], "r²SCAN+rVV10": [8.6, 9.4, 9.9], "optB88-vdW": [9.9, 10.5, 10.8], "RPBE": [7.5, 8.4, 9.1], "range": [2.4, 2.1, 1.7], "range_without_RPBE": [1.3, 1.1, 0.9]}}, "backward": {"rev-vdW-DF2_zero_point_change_to_the_top_eV": 0.0, "rev-vdW-DF2_prefactor_over_the_top_at_300_°C_per_s": "3.6e+12", "log10_rate_constant_per_s": {"rev-vdW-DF2": [0.7, 2.8, 4.3], "r²SCAN+rVV10": [-1.1, 1.3, 2.9], "optB88-vdW": [1.3, 3.3, 4.7], "RPBE": [1.4, 3.4, 4.7], "range": [2.5, 2.1, 1.8], "range_without_RPBE": [2.4, 2.0, 1.8]}}}, "in_rev-vdW-DF2": {"apart": {"SiH2Cl*": "Si to 3 W; H to 1 W (×2)", "Cl*": "Cl to 3 W", "SiH2*": "Si to 4 W; H to 1 W"}, "along_the_path": {"before": {"eV_against_the_top_on_the_structures_mesh": -0.09, "parting_Si1–Cl4_Å": 2.27, "bonded": "Si to 3 W; H to 1 W; Cl to 1 W"}, "top": {"eV_against_the_top_on_the_structures_mesh": 0.0, "parting_Si1–Cl4_Å": 2.52, "bonded": "Si to 3 W; H to 1 W; Cl to 1 W"}, "after": {"eV_against_the_top_on_the_structures_mesh": -0.99, "parting_Si1–Cl4_Å": 3.54, "bonded": "Si to 3 W; H to 1 W; Cl to 3 W"}}, "at_the_top": {"bonds_to_the_slab_Å": {"Si1–W(s)": [2.45, 2.54, 2.88], "H3–W(s)": [1.84], "Cl4–W(s)": [2.5]}, "own_bonds_Å": {"Si1–H2": 1.49, "Si1–H3": 1.74, "Si1–Cl4": 2.52}, "bader_charge_e": -0.67, "bader_charges_e": {"Si1": 1.04, "H2": -0.6, "H3": -0.51, "Cl4": -0.61}, "work_function_eV": {"clean": 5.02, "with_it": 4.92}, "d_band_centre_of_the_bonded_atoms_when_clean_eV": 0.0, "largest_move_of_a_slab_atom_Å": 0.1, "wavenumbers_cm-1": "113i 36 123 192 239 333 421 524 656 975 1553 2127", "structure_Å": "Si1 0.00 0.00 1.99; H2 0.03 0.19 3.48; H3 -1.62 0.63 1.92; Cl4 -0.25 -2.46 2.49; W(s) -0.63 -2.03 0.05; W(s) -1.57 0.59 0.08; W(s) 1.29 0.62 0.01"}}, "run_times": ["a search for a fragment's poses with the learned potential PET-MAD (68 atoms): 132 s on 16 vCPUs (AMD EPYC).", "a search for a step's saddles with the learned potential PET-MAD (68 atoms): 967 s on 16 vCPUs (AMD EPYC).", "rev-vdW-DF2 search for a saddle and its ends in our DFT code, with the learned potential PET-MAD choosing the steps, 2 runs (68 atoms): 848 to 1,142 s each on 16 vCPUs (AMD EPYC).", "rev-vdW-DF2 relaxation of a slab in our DFT code (64 atoms): 78 s on 16 vCPUs (Intel Xeon).", "rev-vdW-DF2 single point on a slab in our DFT code, with a search for lower electronic states, 3 runs (64 to 68 atoms): 122 to 322 s each on 16 vCPUs (AMD EPYC, Intel Xeon).", "r²SCAN+rVV10 single point on a slab in our DFT code, with a search for lower electronic states, 2 runs (64 to 68 atoms): 151 to 175 s each on 16 vCPUs (AMD EPYC).", "optB88-vdW single point on a slab in our DFT code, with a search for lower electronic states, 2 runs (64 to 68 atoms): 45 to 47 s each on 16 vCPUs (AMD EPYC).", "RPBE single point on a slab in our DFT code, with a search for lower electronic states, 2 runs (64 to 68 atoms): 29 to 106 s each on 16 vCPUs (AMD EPYC, Intel Xeon).", "searches for saddles and their ends with a learned potential, and not DFT (68 atoms): 13 s on one shared H100.", "rev-vdW-DF2 force constants of an adsorbate by finite differences in our DFT code (68 atoms): 980 s on 16 vCPUs (Intel Xeon)."]}